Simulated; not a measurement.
{"formula": "BaPt2InGa", "space_group": "P4/nmm", "property": "Bader charges", "method": {"name": "r²SCAN, with Bader's analysis of the density", "program": "our DFT code", "known_error": "In our tests on over 100 crystals, our DFT code's and VASP's mean charges of an element differed by 0.01 e in the median, and by about 0.3 e at most, in perchlorates, where our DFT code's match a calculation with all the electrons."}, "notes": ["Sites are numbered by element in the order of the structure's list, and are given only where an element's atoms differ by 0.05 e or more.", "A Bader charge is not an oxidation state: in a salt it's usually smaller, and in an alloy it also counts how the atoms share the space.", "Our own script averages the atoms' charges, and gives any maximum of the density on a bond between two like atoms of a non-metal or metalloid to those atoms.", "Electrons between the atoms, as in an electride, count as an atom's unless the density has a maximum there.", "The values leave out spin–orbit coupling."], "values": {"mean_charges_e": {"Ba": 1.32, "Pt": -1.16, "In": 0.47, "Ga": 0.52}, "charges_of_unlike_sites_e": {"Pt1": -0.97, "Pt2": -1.34}, "mean_basin_volumes_Å3": {"Ba": 24.5, "Pt": 26.4, "In": 20.5, "Ga": 14.7}}, "structure": {"origin_choice": 2, "cell": {"a": 4.595, "c": 10.652}, "sites": [["Ba", "2c", 0.25, 0.25, 0.2341], ["Pt", "2a", 0.75, 0.25, 0], ["Pt", "2c", 0.25, 0.25, 0.648], ["In", "2b", 0.75, 0.25, 0.5], ["Ga", "2c", 0.25, 0.25, 0.8906]], "relaxed_in": "r²SCAN", "starting_structure": "a calculated one from the Open Quantum Materials Database"}, "ground_state": {"method": "r²SCAN", "program": "our DFT code", "energy_above_hull_meV_per_atom": 2, "magnetic_order": "none"}, "run_times": {"this_property": ["Our DFT code, r²SCAN single point with Bader charges (10 atoms, 384 k-points): 28 s on 4 vCPUs (AMD EPYC)."]}}